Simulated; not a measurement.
{"formula": "C30H44P2PtS2", "space_group": "P-1", "property": "relaxed structure and formation energy", "method": {"name": "r²SCAN+rVV10", "program": "dft", "known_error": "On molecular and organic crystals with hydrogen in our tests, none with a Hubbard U, it put 14 formation energies 0.1 eV per atom below their measured enthalpies, and made volumes 5% too small, on average. Its competing phases and elements may have used any of our builds. Put on one zero, their energies agreed within 0.13 meV per atom in nine of ten, but about one magnetic run in fifty ended in another state."}, "notes": ["The values with spin–orbit coupling rest on a further run, with no atom moved. All the others leave it out.", "The hull is built from a list of measured and predicted phases of these elements, in the same method. Most of those were relaxed by a learned potential and then loosely by DFT, which in a few left the potential's cell as it was.", "In our tests the cohesive energies of 22 transition metals missed by 0.4 eV per atom on average, and a compound carries its elements' errors in proportion.", "The formation energy leaves out zero-point energy, which matters with so much hydrogen.", "The cohesive energy is relative to free atoms, and not to free molecules.", "An organic compound can lie far above the hull and still keep, since its bonds change only over high barriers.", "The groups are judged by their atoms' distances, and leave out bonds to metals.", "A label such as C1 counts that element's sites, in the structure's order.", "Our list of phases has no other structure of this formula, so none was compared.", "In a crystal of molecules, the gap in r²SCAN+rVV10 was typically 35 to 45% narrower than by G₀W₀ in our tests."], "values": {"formation_energy_eV_per_atom": -0.064, "energy_above_hull_meV_per_atom": 147, "cohesive_energy_eV_per_atom": 4.54, "band_gap_eV": 2.92, "gap_is_direct": true, "least_direct_gap_eV": 2.92, "density_g_per_cm3": 1.63, "volume_Å3_per_atom": 9.35, "magnetic_order": "none", "formation_energy_with_spin_orbit_eV_per_atom": -0.064, "band_gap_with_spin_orbit_eV": 2.9, "least_direct_gap_with_spin_orbit_eV": 2.9, "covalent_groups_of_non_metals_per_formula_unit": {"C6H15P": 2, "C9H7S": 2}, "dimensions_of_bonding": 0, "is_polar": false, "nearest_neighbours_Å": {"C–H": 1.08, "C–C": 1.23, "C–S": 1.76, "C–P": 1.82, "Pt–C": 1.99}, "neighbours": {"Pt": "2 C at 1.99 Å (180° apart) and 2 P at 2.30 Å [PtC₂P₂ square]", "C1, C3 and C12": "2 H at 1.09 to 1.10 Å (105 to 108° apart), 1 C at 1.52 Å and 1 P at 1.82 to 1.83 Å (C–C–P 114 to 116°)", "C2, C6 and C14": "3 H at 1.09 Å and 1 C at 1.52 Å", "C4": "1 C at 1.23 Å and 1 Pt at 1.99 Å (C–C–Pt 179°)", "C5": "3 H at 1.09 Å and 1 S at 1.80 Å", "C7, C10, C11 and C15": "1 H at 1.08 to 1.09 Å and 2 C at 1.38 to 1.41 Å (C–C–C 121°)", "C8": "2 C at 1.40 Å (119° apart) and 1 S at 1.76 Å", "C9": "2 C at 1.23 and 1.42 Å (178° apart)", "C13": "3 C (2 at 1.41 and 1 at 1.42 Å)", "P": "3 C (2 at 1.82 and 1 at 1.83 Å) and 1 Pt at 2.30 Å", "H1, H2, H3, H4, H5, H6, H7, H8, H9, H10, H11, H12, H13, H14, H15, H16, H17, H18, H19, H20, H21 and H22": "1 C at 1.08 to 1.10 Å", "S": "2 C at 1.76 and 1.80 Å (103° apart)"}, "lowest_mixture_of_other_formulas": [{"formula": "CH4", "space_group": "I-43m", "share_of_atoms": 0.696, "formation_energy_eV_per_atom": -0.258, "structure_is_from": "the Materials Project"}, {"formula": "C", "share_of_atoms": 0.24}, {"formula": "PtP2", "space_group": "Pa-3", "share_of_atoms": 0.027, "formation_energy_eV_per_atom": -0.797, "structure_is_from": "the Materials Project"}, {"formula": "P4S10", "space_group": "P-1", "share_of_atoms": 0.025, "formation_energy_eV_per_atom": -0.209, "structure_is_from": "the Materials Project"}, {"formula": "PtS2", "space_group": "P-3m1", "share_of_atoms": 0.011, "formation_energy_eV_per_atom": -0.444, "structure_is_from": "the Materials Project"}], "energy_above_that_mixture_meV_per_atom": 147}, "structure": {"cell": {"a": 8.609, "b": 9.237, "c": 11.064, "alpha": 97, "beta": 103.17, "gamma": 116.78}, "sites": [["Pt", "1a", 0, 0, 0], ["C", "2i", 0.1283, 0.2949, 0.2881], ["C", "2i", 0.1505, 0.1863, 0.3761], ["C", "2i", 0.1707, 0.4285, 0.0752], ["C", "2i", 0.1902, 0.0449, 0.9142], ["C", "2i", 0.2029, 0.7011, 0.5391], ["C", "2i", 0.2437, 0.4597, 0.9625], ["C", "2i", 0.2627, 0.8521, 0.2108], ["C", "2i", 0.2936, 0.8159, 0.3306], ["C", "2i", 0.3061, 0.0696, 0.8601], ["C", "2i", 0.3937, 0.8917, 0.149], ["C", "2i", 0.4051, 0.1291, 0.6721], ["C", "2i", 0.4251, 0.3142, 0.1949], ["C", "2i", 0.4379, 0.1016, 0.7953], ["C", "2i", 0.4389, 0.5103, 0.7188], ["C", "2i", 0.4632, 0.8298, 0.3895], ["P", "2i", 0.185, 0.2616, 0.1417], ["H", "2i", 0.0145, 0.7334, 0.7449], ["H", "2i", 0.0243, 0.39, 0.0467], ["H", "2i", 0.0679, 0.0535, 0.3254], ["H", "2i", 0.0919, 0.6503, 0.5803], ["H", "2i", 0.1065, 0.2051, 0.459], ["H", "2i", 0.1346, 0.8486, 0.1647], ["H", "2i", 0.1897, 0.3436, 0.8891], ["H", "2i", 0.2076, 0.5443, 0.9178], ["H", "2i", 0.2135, 0.429, 0.3369], ["H", "2i", 0.24, 0.6053, 0.5152], ["H", "2i", 0.2413, 0.5433, 0.1533], ["H", "2i", 0.2743, 0.119, 0.6249], ["H", "2i", 0.2935, 0.2168, 0.4123], ["H", "2i", 0.2991, 0.4901, 0.6951], ["H", "2i", 0.3198, 0.8124, 0.6092], ["H", "2i", 0.3658, 0.9186, 0.0561], ["H", "2i", 0.3931, 0.5194, 0.9951], ["H", "2i", 0.4273, 0.2166, 0.2413], ["H", "2i", 0.4416, 0.4142, 0.7661], ["H", "2i", 0.4576, 0.2915, 0.1071], ["H", "2i", 0.467, 0.4886, 0.6288], ["H", "2i", 0.4942, 0.8099, 0.4843], ["S", "2i", 0.1137, 0.7516, 0.3969]], "relaxed_in": "r²SCAN+rVV10", "before_relaxation": {"source": "a measured one from the Crystallography Open Database", "space_group": "P1", "cell": {"a": 8.724, "b": 9.467, "c": 11.201, "alpha": 98.15, "beta": 102.16, "gamma": 116.68}, "sites": [["Pt", "1a", 0, 0, 0], ["C", "1a", 0.1339, 0.1485, 0.3635], ["C", "1a", 0.1363, 0.2885, 0.2894], ["C", "1a", 0.1759, 0.4203, 0.0822], ["C", "1a", 0.1898, 0.0369, 0.9128], ["C", "1a", 0.2088, 0.7089, 0.5361], ["C", "1a", 0.2273, 0.4289, 0.955], ["C", "1a", 0.266, 0.8497, 0.2077], ["C", "1a", 0.2993, 0.8212, 0.3264], ["C", "1a", 0.3054, 0.0659, 0.8633], ["C", "1a", 0.3965, 0.8886, 0.1463], ["C", "1a", 0.4069, 0.1354, 0.681], ["C", "1a", 0.4175, 0.3034, 0.1856], ["C", "1a", 0.4409, 0.0999, 0.7967], ["C", "1a", 0.4497, 0.5263, 0.7053], ["C", "1a", 0.4632, 0.8318, 0.3836], ["C", "1a", 0.5363, 0.1784, 0.6185], ["C", "1a", 0.5545, 0.4788, 0.269], ["C", "1a", 0.5604, 0.8992, 0.2035], ["C", "1a", 0.5766, 0.6867, 0.8058], ["C", "1a", 0.5937, 0.8708, 0.3221], ["C", "1a", 0.6044, 0.1075, 0.85], ["C", "1a", 0.6942, 0.9332, 0.1363], ["C", "1a", 0.6998, 0.186, 0.6718], ["C", "1a", 0.7338, 0.1506, 0.7875], ["C", "1a", 0.7562, 0.5356, 0.0211], ["C", "1a", 0.7949, 0.2958, 0.4673], ["C", "1a", 0.8068, 0.9547, 0.0815], ["C", "1a", 0.835, 0.8017, 0.6218], ["C", "1a", 0.8372, 0.5831, 0.9192], ["C", "1a", 0.8751, 0.7194, 0.711], ["P", "1a", 0.1827, 0.2535, 0.1417], ["P", "1a", 0.8161, 0.7454, 0.8574], ["H", "1a", 0.0062, 0.7581, 0.7347], ["H", "1a", 0.0179, 0.284, 0.2724], ["H", "1a", 0.0374, 0.0395, 0.3109], ["H", "1a", 0.0531, 0.4057, 0.067], ["H", "1a", 0.1127, 0.1717, 0.4447], ["H", "1a", 0.1153, 0.6638, 0.5772], ["H", "1a", 0.1529, 0.321, 0.893], ["H", "1a", 0.154, 0.8424, 0.1686], ["H", "1a", 0.2058, 0.5103, 0.9208], ["H", "1a", 0.2298, 0.3992, 0.3443], ["H", "1a", 0.2453, 0.6279, 0.5119], ["H", "1a", 0.2503, 0.1515, 0.3789], ["H", "1a", 0.2608, 0.5256, 0.1476], ["H", "1a", 0.2952, 0.1302, 0.6446], ["H", "1a", 0.3136, 0.809, 0.5952], ["H", "1a", 0.3253, 0.5037, 0.6916], ["H", "1a", 0.355, 0.4606, 0.9725], ["H", "1a", 0.3738, 0.9081, 0.0652], ["H", "1a", 0.4298, 0.225, 0.2313], ["H", "1a", 0.4492, 0.2865, 0.107], ["H", "1a", 0.4623, 0.4374, 0.7332], ["H", "1a", 0.4793, 0.5337, 0.6259], ["H", "1a", 0.4859, 0.8124, 0.4647], ["H", "1a", 0.5131, 0.2027, 0.5394], ["H", "1a", 0.5274, 0.4964, 0.3485], ["H", "1a", 0.5343, 0.6817, 0.8812], ["H", "1a", 0.547, 0.5581, 0.2239], ["H", "1a", 0.5666, 0.7753, 0.7735], ["H", "1a", 0.6245, 0.4815, 0.9867], ["H", "1a", 0.6276, 0.0833, 0.9291], ["H", "1a", 0.6766, 0.4937, 0.2875], ["H", "1a", 0.6842, 0.1982, 0.4111], ["H", "1a", 0.705, 0.7623, 0.5948], ["H", "1a", 0.7057, 0.878, 0.3612], ["H", "1a", 0.7684, 0.3838, 0.4922], ["H", "1a", 0.7817, 0.4837, 0.8473], ["H", "1a", 0.7907, 0.46, 0.0541], ["H", "1a", 0.7999, 0.6341, 0.0899], ["H", "1a", 0.8115, 0.6006, 0.6678], ["H", "1a", 0.8455, 0.1557, 0.8239], ["H", "1a", 0.8719, 0.7788, 0.5479], ["H", "1a", 0.8853, 0.3322, 0.4227], ["H", "1a", 0.9006, 0.9202, 0.6617], ["H", "1a", 0.9672, 0.6188, 0.9516], ["S", "1a", 0.1211, 0.7571, 0.3964], ["S", "1a", 0.8805, 0.247, 0.6058]]}}, "measured": ["The calculation began from the structure of COD 4516934 (Juvenal et al., ACS omega, 2017, doi:10.1021/acsomega.7b01352)."], "notes_on_the_results": {"notes": ["DFT reaches this structure both by itself and after a learned potential has taken the relaxation's first steps. No distortion of lower symmetry was looked for, except any that an order of spins or orbitals brings, so the crystal may be unstable against one.", "Its volume ends 5% smaller than in the measured structure from which it began. The calculation leaves out thermal and zero-point expansion.", "The crystal's relaxation began in space group P1 with 79 atoms in the primitive cell, and ended within 0.03 Å of the higher symmetry of space group P-1.", "The strongest bonds, judged by their lengths, form separate PtC₃₀P₂H₄₄S₂ groups, and the shortest contact between those is H–H at 2.01 Å. Between atoms other than H it is C–C at 3.36 Å.", "The formation energy is relative to fcc Pt, graphite, black P (measured enthalpies usually start from red P or else from white P, which lies higher), H₂ molecules and orthorhombic S₈.", "No moments survive from a start with parallel spins.", "The band gap is direct, at the zone-boundary point k = (0.5, 0, 0). The valence bands are as high at the zone-boundary point k = (0.5, −0.5, 0), to within 0.01 eV. Here k is in the reciprocal axes of the conventional cell."]}, "run_times": {"relaxation_and_ground_state": ["The learned potential PET-MAD, first guess at the structure, which DFT may not use (79 atoms): 1.8 min on 4 vCPUs (AMD EPYC).", "r²SCAN+rVV10 single point, 3 runs (79 atoms, 12 k-points): from 16 s to 45 s (both of those: spin-polarised) on 16 vCPUs, summing to 80 s.", "r²SCAN+rVV10 relaxation, 4 runs (79 atoms): from 12 s (12 k-points, 2 steps) to 87 s (12 k-points, 13 steps) on 16 vCPUs, summing to 4.3 min.", "r²SCAN+rVV10 single point with band energies, 3 runs (79 atoms, 12 k-points): from 34 s (bands at 15 k-points) to 1.7 min (bands at 66 k-points) on 16 vCPUs (Intel Xeon), summing to 3.3 min.", "r²SCAN+rVV10+SOC single point with band energies (79 atoms, 12 k-points, bands at 12 k-points): 55 s on 16 vCPUs (Intel Xeon).", "Together these used 2.7 vCPU-hours."]}}